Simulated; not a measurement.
{"formula": "Na3Li3Fe2(CO3)2(PO4)2", "space_group": "P1", "property": "orbital make-up of the electronic states", "method": {"name": "r²SCAN+U (U = 2.5 eV on Fe), with Löwdin's projections of the states", "program": "our DFT code", "known_error": "In our tests on eleven compounds of Cr to Ni, VASP's U, which acts on other orbitals than our DFT code's, gave the d states 1 to 9 points more of the valence edge, in one made the lowest empty state another band's, and moved the d states' centre up by up to 0.4 eV and the anion's p down by up to 0.6 in the five where those were compared, while another choice of orbitals often changes a share by 10 to 60% of itself."}, "notes": ["Our DFT code projects the states on free atoms' orbitals, made orthogonal by Löwdin's method, and our own script averages over energy, so counts and shares are approximate.", "A shell's centre is the mean energy of the middle 80% of its filled states, over all its element's atoms, and its marks are the means around their 10% and 90% points. Its count includes its share of the bonds, so a formally empty shell has one too.", "What a shell has below the lowest energy that is counted, as in the 2s bands of N, O and F, is left out, so its count can be short.", "Energies are from the valence-band top, and states are counted down to −12 eV. A shell may have gaps between its marks, so its centre is a mean and needn't be a level. Weight in a distant band can pull a mark far out, and the centre too.", "The U lowers the filled states of the shell that it acts on and raises the empty ones, so these figures depend on its size.", "The shares of the highest filled and the lowest empty state are means over any states that are degenerate with them. Those within 0.3 eV can differ, since a flatter band nearby can outweigh that state.", "The rest of the states lies in shells that aren't named, such as most elements' outer s, or in no orbital, as between the atoms. Most metals' empty p shells aren't projected on, so their neighbours' counts and shares take in part of that weight.", "The remaining notes are on the crystal's structure and ground state.", "In our tests on oxides, the gap in r²SCAN with a U missed measured ones by 0.5 eV on average, and was about as often too wide as too narrow.", "r²SCAN+U can choose the wrong magnetic order, or give one to a crystal that really has none."], "caution": "The crystal's structure or ground state is in some doubt; see the notes after the results.", "structure": {"cell": {"a": 4.996, "b": 6.652, "c": 8.624, "alpha": 93.31, "beta": 90.94, "gamma": 90.39}, "sites": [["Na", "1a", 0, 0, 0], ["Na", "1a", 0.0016, 0.2431, 0.6599], ["Na", "1a", 0.4949, 0.7093, 0.1508], ["Li", "1a", -0.0287, 0.7143, 0.6312], ["Li", "1a", 0.4892, 0.5129, 0.7937], ["Li", "1a", 0.5448, 0.1723, 0.2132], ["Fe", "1a", 0.5233, 0.9822, 0.5666], ["Fe", "1a", 0.9758, 0.4677, 0.2628], ["C", "1a", -0.0055, 0.5076, 0.941], ["C", "1a", 0.4915, 0.0098, 0.8663], ["P", "1a", 0.0491, 0.9671, 0.3327], ["P", "1a", 0.453, 0.482, 0.4951], ["O", "1a", 0.0993, 0.5455, 0.8101], ["O", "1a", 0.1446, 0.5033, 0.48], ["O", "1a", 0.1508, 0.4515, 0.0517], ["O", "1a", 0.2778, 1.0011, 0.7808], ["O", "1a", 0.3605, -0.0156, 0.3469], ["O", "1a", 0.4812, 0.0084, 0.0148], ["O", "1a", 0.5189, 0.3049, 0.596], ["O", "1a", 0.5657, 0.4553, 0.3296], ["O", "1a", 0.57, 0.6669, 0.5896], ["O", "1a", 0.7171, 0.0149, 0.7963], ["O", "1a", 0.7425, 0.5211, 0.9619], ["O", "1a", 0.9374, 0.1503, 0.2519], ["O", "1a", 0.9397, 0.9567, 0.4971], ["O", "1a", 0.9745, 0.7819, 0.2259]], "relaxed_in": "r²SCAN+U (U = 2.5 eV on Fe)", "starting_structure": "a calculated one from the Materials Project"}, "values": {"filled_shells": {"Fe 3d": {"electrons_per_atom": 6.2, "centre_eV": -3.3, "lower_mark_eV": -6.1, "upper_mark_eV": -0.3}, "C 2p": {"electrons_per_atom": 1.4, "centre_eV": -7.3, "lower_mark_eV": -7.8, "upper_mark_eV": -6.4}, "P 3p": {"electrons_per_atom": 1.1, "centre_eV": -6.8, "lower_mark_eV": -7.6, "upper_mark_eV": -4.4}, "O 2p": {"electrons_per_atom": 5.0, "centre_eV": -4.52, "lower_mark_eV": -8.1, "upper_mark_eV": -2.2}}, "shares_within_0.3_eV_of_the_valence_band_top_percent": {"Fe 3d": 89, "O 2p": 9, "the rest": 1}, "shares_within_0.3_eV_of_the_conduction_band_bottom_percent": {"Fe 3d": 90, "O 2p": 4, "C 2p": 1, "the rest": 5}, "shares_of_the_highest_filled_state_percent": {"Fe 3d": 89, "O 2p": 9, "the rest": 1}, "shares_of_the_lowest_empty_state_percent": {"Fe 3d": 75, "O 2p": 5, "the rest": 20}}, "ground_state": {"method": "r²SCAN+U", "program": "our DFT code", "energy_above_hull_meV_per_atom": 30, "magnetic_order": "antiferromagnetic"}, "notes_on_the_results": {"notes": ["The remaining notes are on the crystal's structure and ground state.", "The electrons with a U may settle in several states, and this is the lowest that a search found in this cell."]}, "run_times": {"this_property": ["Our DFT code, r²SCAN+U single point with density of states (52 atoms, 48 k-points, 448-point k-mesh for the density of states, spin-polarised): 16 min on 16 vCPUs (Intel Xeon)."]}}